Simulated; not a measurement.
{"formula": "Bi4GeTe7", "space_group": "P-3m1", "property": "the band gap in LAK, TASK, mTASK or HLE17, semilocal stand-ins for a hybrid", "method": {"name": "a meta-GGA made for gaps, starting from the crystal as relaxed in r²SCAN+rVV10", "program": "VASP 6.6.1", "settings": {"functional": "HLE17"}, "run_in": "HLE17", "in_general": "Each meta-GGA is self-consistent on the ground state's structure and magnetic order, without spin–orbit coupling. Against measured gaps, our mean signed errors for s–p semiconductors and for insulators over 4.5 eV were: TASK +0.1 and −0.5 eV, mTASK +0.4 and +0.5, LAK −0.2 and −2.4, HLE17 −0.3 and −1.7, and r²SCAN −0.6 and −2.5. All were low for oxides with empty d shells, and TASK averaged −0.7 in oxides and fluorides. VASP gives the levels, and our own scripts find the band edges. Any check in GPAW calls Libxc through a wrapper of our own for LAK and HLE17, and makes some of its PAW files afresh.", "caveats": ["HLE17's authors scaled its exchange and correlation empirically, partly to match semiconductors' measured band gaps, and this crystal may have been among those used.", "The real crystal has Ge and Bi partly mixed. This is an ordered model of it."]}, "structure": {"cell": {"a": 4.359, "c": 24.436}, "sites": [["Bi", "2d", "1/3", "2/3", 0.1523], ["Bi", "2d", "1/3", "2/3", 0.4159], ["Ge", "1a", 0, 0, 0], ["Te", "1b", 0, 0, 0.5], ["Te", "2c", 0, 0, 0.2231], ["Te", "2d", "1/3", "2/3", 0.6549], ["Te", "2d", "1/3", "2/3", 0.9329]], "relaxed_in": "r²SCAN+rVV10", "starting_structure": "a calculated one from the Materials Project"}, "values": {"band_gap_in_HLE17_in_eV": 0.94, "excess_of_the_least_direct_gap_over_the_band_gap_in_HLE17_in_eV": 0}, "notes_on_the_results": {"notes": ["Band gap in HLE17, by VASP, on the structure that r²SCAN+rVV10 gave: 0.94 eV, direct, at A.", "Band gap in r²SCAN+rVV10 itself, by our DFT code in the ground state: 0.79 eV, direct, at A."]}, "run_times": {"this_calculation": ["VASP, HLE17 ground state and band-edge search (12 atoms, 98 k-points): 5.9 min on 16 vCPUs (AMD EPYC)."]}}